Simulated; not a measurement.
{"formula": "CoGe13Si17P", "space_group": "Pm", "property": "band gap", "method": {"name": "HSE06, without phonons or spin–orbit coupling", "program": "dft", "known_error": "In our tests HSE06 closed several narrow gaps, of up to 0.3 eV, and an optical one of 0.75 eV. A zero can also be false where the real crystal has a lower symmetry."}, "notes": ["The run keeps the crystal's symmetry, so it could miss a gap that needs orbitals or charges to order.", "The remaining notes are on the crystal's structure and ground state.", "r²SCAN puts the magnetic metals Cr, Fe and Co too low in energy beside many of their compounds, so one that has been made can seem unstable, most of all where that element is among its competing phases.", "r²SCAN can give a metal moments that are too large, or that the real one lacks, and can choose the wrong order."], "structure": {"cell": {"a": 5.504, "b": 3.891, "c": 31.073, "beta": 90.73}, "sites": [["Co", "1a", 0.0013, 0, 0], ["Ge", "1a", 0.0381, 0, 0.7572], ["Ge", "1a", 0.0312, 0, 0.5063], ["Ge", "1a", 0.0118, 0, 0.2525], ["Ge", "1a", 0.2916, 0, 0.8225], ["Ge", "1a", 0.255, 0, 0.1869], ["Ge", "1a", 0.2741, 0, 0.4409], ["Ge", "1a", 0.2921, 0, 0.693], ["Ge", "1b", 0.4866, 0.5, 0.0642], ["Ge", "1b", 0.5061, 0.5, 0.3176], ["Ge", "1b", 0.5428, 0.5, 0.9461], ["Ge", "1b", 0.5545, 0.5, 0.8204], ["Ge", "1b", 0.768, 0.5, 0.5062], ["Ge", "1b", 0.7494, 0.5, 0.2523], ["Si", "1a", -0.0073, 0, 0.1241], ["Si", "1a", 0.0112, 0, 0.3786], ["Si", "1a", 0.031, 0, 0.6305], ["Si", "1a", 0.0473, 0, 0.8863], ["Si", "1a", 0.2256, 0, 0.06], ["Si", "1a", 0.2546, 0, 0.317], ["Si", "1a", 0.2826, 0, 0.5698], ["Si", "1b", 0.5263, 0.5, 0.57], ["Si", "1b", 0.5258, 0.5, 0.4415], ["Si", "1b", 0.5066, 0.5, 0.1882], ["Si", "1b", 0.5448, 0.5, 0.6932], ["Si", "1b", 0.7873, 0.5, 0.7559], ["Si", "1b", 0.7493, 0.5, 0.1269], ["Si", "1b", 0.7689, 0.5, 0.3799], ["Si", "1b", 0.7865, 0.5, 0.6311], ["Si", "1b", 0.8026, 0.5, 0.8842], ["Si", "1b", 0.8004, 0.5, 0.0105], ["P", "1a", 0.2751, 0, 0.9484]], "relaxed_in": "r²SCAN", "starting_structure": "a calculated one from the Open Quantum Materials Database"}, "values": {"band_gap_eV": 0.0}, "ground_state": {"method": "r²SCAN", "program": "dft", "energy_above_hull_meV_per_atom": 87, "band_gap_eV": 0.0, "magnetic_order": "antiferromagnetic"}, "notes_on_the_results": {"notes": ["The valence and conduction bands overlap, by at least 0.04 eV."]}, "run_times": {"this_property": ["HSE06 single point with band energies (64 atoms, 9 k-points, bands at 3 k-points, spin-polarised): 5.9 min on 32 vCPUs (Intel Xeon).", "HSE06 single point (64 atoms, 9 k-points, spin-polarised): 3.5 min on 32 vCPUs (Intel Xeon).", "Together these used 5.0 vCPU-hours."]}}